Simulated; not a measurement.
{"formula": "SbTeI", "space_group": "C2/m", "property": "an insulator's quasiparticle gap, as photoemission measures it", "method": {"name": "G₀W₀, starting from the crystal as relaxed in r²SCAN+rVV10", "program": "dft", "settings": {"start": "r²SCAN"}, "as_run": ["G₀W₀ from r²SCAN, by the DFT code, on the structure that r²SCAN+rVV10 relaxed in the DFT code, with the screening's full dependence on frequency and without spin–orbit coupling or phonons."], "by_quantity": ["band gap, least direct gap: G₀W₀ from r²SCAN"], "in_general": "One step of many-body perturbation theory corrects a starting functional's band edges for screened exchange and correlation. Excitons, phonons and spin–orbit coupling, which usually lower absorption edges, are left out. Started from r²SCAN it averaged 0.1 eV above 24 simple solids' measured gaps, and started from HSE06 0.3, scattering by 0.2. From r²SCAN, shallow filled d levels left gaps too narrow, by 1.4 eV in CuCl and 0.5 in ZnO, probably partly because our basis is incomplete. The DFT code calculates the quasiparticle levels. Our own scripts extrapolate them in plane waves and k-points, interpolate the corrections onto the crystal's denser bands, and for heavy atoms may estimate spin–orbit coupling from its effect in r²SCAN.", "caveats": ["It is sometimes given in P-1, a subgroup of this structure's C2/m."]}, "notes": ["G₀W₀ from r²SCAN, by the DFT code, on the structure that r²SCAN+rVV10 relaxed in the DFT code, with the screening's full dependence on frequency and without spin–orbit coupling or phonons."], "caution": "Some of these results are doubtful; see the notes after them.", "structure": {"cell": {"a": 13.865, "b": 4.25, "c": 9.355, "beta": 129.02}, "sites": [["Sb", "4i", 0.1322, 0, 0.2553], ["Te", "4i", 0.1761, 0, 0.5955], ["I", "4i", 0.4193, 0, 0.1359]], "relaxed_in": "r²SCAN+rVV10", "starting_structure": "a measured one from the Crystallography Open Database"}, "values": {"band_gap_by_G₀W₀_from_r²SCAN_in_eV": 1.39, "least_direct_gap_by_G₀W₀_from_r²SCAN_in_eV": 1.8, "excess_of_the_least_direct_gap_over_the_band_gap_by_G₀W₀_from_r²SCAN_in_eV": 0.41}, "notes_on_the_results": {"notes": ["Band gap by G₀W₀: 1.39 eV, indirect, from a point near k = (0, 0.15, 0) to a point near k = (0.27, 0, 0.38). The least direct gap is 1.80 eV, at a point near k = (0.34, 0, 0.35). Here k is in the reciprocal axes of the conventional cell.", "In r²SCAN without rVV10, G₀W₀'s two edge states lie 0.94 eV apart. With bare exact exchange in place of r²SCAN's exchange and correlation they would lie 5.0 eV apart, so screening takes back 3.6 eV. The quasiparticles' weights Z are 0.76 at the top and 0.77 at the bottom.", "Convergence: 80 k-points, with the screening and the empty bands cut off at 100 eV, give an unconverged 1.32 eV. Extrapolating the mesh, from 24 and 80 points, changes that by 0.00 eV. Extrapolating the basis, by runs with harder PAW files and cutoffs of up to 260 eV on a coarser mesh, and by a remainder that is fitted to higher cutoffs in small cells, changes it by +0.06 eV. An edge lies between the mesh's points, where the correction is interpolated. The numerical error is about ±0.07 eV, mostly from the basis.", "Spin–orbit coupling narrows r²SCAN's gap by 0.13 eV. Its effect varies with k, and applied point by point it would leave G₀W₀ with about 1.28 eV."], "on_the_method": {"caveats": ["An edge lies between the mesh's points, where the correction is interpolated. The numerical error is about ±0.07 eV, mostly from the basis."], "uncertainty_of_the_calculation": {"band gap": "0.07 eV"}}}, "run_times": {"this_calculation": ["G₀W₀@r²SCAN quasiparticle energies with their ground state, 4 runs (6 atoms): from 35 s (3 k-points, 534 bands, 100 eV screening cutoff) to 8.6 min (24 k-points, 534 bands, 100 eV screening cutoff) on 4 vCPUs (Intel Xeon), summing to 13 min.", "G₀W₀@r²SCAN quasiparticle energies with their ground state (6 atoms, 80 k-points, 534 bands, 100 eV screening cutoff): 10 min on 60 vCPUs (AMD EPYC).", "G₀W₀@r²SCAN quasiparticle energies with their ground state (6 atoms, 3 k-points, 2,093 bands, 260 eV screening cutoff): 1.7 min on 16 vCPUs (AMD EPYC).", "r²SCAN+rVV10 single point with band energies, 2 runs (6 atoms, 120 k-points): 27 s (bands at 5 k-points) and 36 s (bands at 28 k-points) on 4 vCPUs (Intel Xeon).", "r²SCAN single point, 2 runs (6 atoms): 11 s (48 k-points) and 19 s (200 k-points) on 4 vCPUs (Intel Xeon).", "r²SCAN single point with band energies, 5 runs (6 atoms, 48 k-points): from 8 s (bands at 5 k-points) to 25 s (bands at 88 k-points) on 4 vCPUs (Intel Xeon), summing to 71 s.", "r²SCAN+SOC single point with band energies (6 atoms, 48 k-points, with a search for the band edges over many further k-points): 2.2 min on 16 vCPUs (AMD EPYC).", "Together these used 12 vCPU-hours."]}}